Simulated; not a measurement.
{"formula": "Bi2Te3", "space_group": "R-3m", "property": "point defect", "of": {"defect": "N on Te's site", "site": ["Te", "6c", 0, 0, 0.2141]}, "method": {"name": "r²SCAN+rVV10 supercell at one k-point, searched from several starting structures in PBEsol, corrected for its size, and set against HSE06's band edges, with the energies of the states that are stable or nearly so from a larger supercell of 95 atoms", "program": "VASP 6.6.1, with our DFT code for the band edges and the permittivity, and pydefect 0.10.1 for the correction", "known_error": "Twenty-four acceptors' levels were 0.26 eV from measured ones on average, and mostly too deep; formation energies were 0.5 eV off for Schottky and Frenkel pairs, nearly all in halides, and a like calculation of neutral oxygen vacancies was 0.8 eV off; those tests had no larger supercell, with which 21 acceptors' error fell from 0.22 to 0.16 eV."}, "notes": ["N₂ is taken as no richer than at 1000 K and 1 bar, and all else is at 0 K.", "Only the nearest neighbours are listed, so longer bonds may be left out. An element's sites are numbered in the order in which the structure lists them.", "The remaining notes are on the crystal's structure and ground state.", "The ground state's two gaps alone don't show whether spin–orbit coupling has inverted the bands.", "Without spin–orbit coupling, the gap in r²SCAN+rVV10 of a compound of Pb, Bi or Po can be far wider than the real one, as it is in PbTe and Bi₂Te₃.", "With spin–orbit coupling a gap in r²SCAN+rVV10 is usually too narrow, unless the bands are inverted, so it needn't be nearer the real one than the gap without."], "caution": "The crystal's structure or ground state is in some doubt; see the notes after the results.", "structure": {"cell": {"a": 4.393, "c": 31.468}, "sites": [["Bi", "6c", 0, 0, 0.3982], ["Te", "3a", 0, 0, 0], ["Te", "6c", 0, 0, 0.2141]], "relaxed_in": "r²SCAN+rVV10", "starting_structure": "a measured one from the Crystallography Open Database"}, "values": {"host_band_gap_eV": 0.85, "stable_charges": [0, -1], "transition_levels": [{"charges": "0/-1", "above_valence_band_eV": 0.0, "below_conduction_band_eV": 0.85, "kind": "shallow acceptor"}], "formation_energy_with_fermi_level_at_valence_band_top_eV": {"+1": 4.19, "0": 3.5, "-1": 3.5}, "formation_energy_with_fermi_level_in_mid_gap_eV": 3.07, "growth_for_these_energies": {"favours_the_defect": "most", "chemical_potentials_from_elements_at_0_K_eV": {"N": -1.03, "Te": -0.43}, "in_equilibrium_with": ["N₂ gas at 1000 K and 1 bar", "solid Bi₄Te₃ from the Materials Project"]}}, "ground_state": {"method": "r²SCAN+rVV10", "program": "our DFT code", "energy_above_hull_meV_per_atom": 0, "magnetic_order": "none"}, "notes_on_the_results": {"notes": ["Charges from +1 to −1 were calculated, in a supercell of 50 atoms whose images lie 11.6 Å apart. There, at one mean-value k-point, away from Γ, VASP relaxed 23 defect structures with PBEsol, and then, with r²SCAN+rVV10, the best at each charge that the defect held. A relaxation stops, often at its first step in the second functional, once it is predicted to gain under 4 meV more in the first or 8 meV in the second, and that gain is counted. One that runs out of steps may have up to 50 meV left. The size correction (after Kumagai and Oba) uses a static permittivity of 23 to 101 by axis. Each of two sites of Te had its own search through the charges. The numbers here are for the site Te2, on which the defect costs least in r²SCAN+rVV10, to within 0.05 eV, at a charge of −1.", "Aligned by the mean electrostatic potential, HSE06's valence-band top lies 0.15 eV below r²SCAN+rVV10's, and its conduction-band bottom 0.02 eV above r²SCAN+rVV10's, whose gap is 0.68 eV with the supercell's settings. These values leave out spin–orbit coupling, which narrows the ground state's gap by 0.63 eV. Unless it is said below, a deep level stays put while those edges move, so its depth changes by that edge's shift.", "With r²SCAN+rVV10, VASP also relaxed the states that are stable or nearly so in a larger supercell, of 95 atoms whose images lie 15.2 Å apart, and corrected them likewise. That changed their energies by −0.03 eV at −1. The results include those changes, while the structures and any other state's energy are the first cell's. Counting from the valence-band top, the first cell alone gave (0/−1) shallow, under 0.01 eV from the valence-band top by a hydrogen-like model.", "The level (0/−1) is shallow: no deeper state of its hole was found by a search that began in PBEsol, and a hydrogen-like model with a calculated band mass of 0.23 free-electron masses binds it by under 0.01 eV. No positive state was found to be stable in the gap (though the crossing (+1/−1) lies only 0.34 eV inside the valence band).", "At a charge of −1, it has 3 Bi at 2.25 Å, where Te had 3 Bi at 3.06 Å, and lies 1.0 Å off the site.", "At a charge of +1 it or the atoms near it can rearrange, but the best such structure that was found misses being stable by 0.69 eV where it comes nearest: it has 1 Te at 2.09 Å and 2 Bi at 2.27 to 2.31 Å, where Te had 3 Bi at 3.06 Å, and lies 1.6 Å off the site, and one Te atom has moved 1.0 Å towards the defect's site.", "The levels on the other site are only for information, and are from r²SCAN+rVV10's energies in the first supercell, counted from HSE06's valence-band top. On Te1 it costs 0.38 eV more in mid-gap, and has (0/−1) shallow, under 0.01 eV from the valence-band top by a hydrogen-like model.", "The remaining notes are on the crystal's structure and ground state.", "Learned potentials relaxed some other structures of this formula and put them higher, and DFT didn't calculate them, so one may still be lower."]}, "run_times": {"this_property": ["Our DFT code, r²SCAN single point, 2 runs (5 atoms): 4 s (64 k-points) and 5 s (338 k-points) on 4 vCPUs (AMD EPYC).", "Our DFT code, r²SCAN single point with band energies, 3 runs (5 atoms): from 5 s (144 k-points, bands at 23 k-points) to 10 s (144 k-points, bands at 94 k-points) on 4 vCPUs (AMD EPYC), summing to 21 s.", "Our DFT code, HSE06 single point with band energies (5 atoms, 100 k-points, bands at 6 k-points): 66 s on 16 vCPUs (AMD EPYC).", "Our DFT code, r²SCAN DFPT Γ-point phonons, permittivity and Born charges with their ground state (5 atoms, 338 k-points, 3,136-point k-mesh for the density and further k-points of its own for the field's response): 84 s on 16 vCPUs (AMD EPYC).", "pydefect, finite-size charge corrections, 20 runs: 2 to 3 s each on 4 vCPUs, summing to 47 s.", "Its runs, timed or not, include those on the perfect crystal, and any on an element, but not those behind its hull of competing phases."]}}